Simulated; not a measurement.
{"formula": "MgTl2Po2", "space_group": "Ibam", "property": "electric field gradients and quadrupole couplings", "method": {"name": "r²SCAN+rVV10", "program": "dft", "known_error": "In our tests on 74 crystals, 83 quadrupole couplings of various elements lay typically 10% from the measured ones, and within 25% four times in five, though small ones can be far off."}, "notes": ["The gradients are for atoms at rest. Vzz is the tensor's principal value of largest size. A coupling is the size of eQVzz/h, for the isotope's tabulated quadrupole moment Q (Stone, IAEA, INDC(NDS)-0833, 2021).", "Spin–orbit coupling is left out, which can move the gradients at and beside Tl and Po. In our tests it moved some heavy elements' by next to nothing, and Bi's in Bi₂Se₃ by over half.", "We haven't compared a gradient at Tl and Po with measurement, so the known error doesn't cover it.", "The remaining notes are on the crystal's structure and ground state.", "Nearly all the compounds of Po from which the hull is built are copies of like elements' compounds, so a missing competing phase is likelier than usual.", "The ground state's two gaps alone don't show whether spin–orbit coupling has inverted the bands.", "Without spin–orbit coupling, the gap in r²SCAN+rVV10 of a compound of Pb, Bi or Po can be far wider than the real one, as it is in PbTe and Bi₂Te₃.", "With spin–orbit coupling a gap in r²SCAN+rVV10 is usually too narrow, unless the bands are inverted, so it needn't be nearer the real one than the gap without."], "caution": "Some of these results are doubtful; see the notes after them.", "structure": {"cell": {"a": 7.308, "b": 14.062, "c": 7.001}, "sites": [["Mg", "4a", 0, 0, 0.25], ["Tl", "8j", 0.1738, 0.3629, 0], ["Po", "8j", 0.2149, 0.1203, 0]], "relaxed_in": "r²SCAN+rVV10", "starting_structure": "a guess, made by putting other elements into another crystal's structure, with its cell estimated from like compounds, by learned potentials and a fit to DFT's volumes"}, "values": {"sites": {"Mg": {"Vzz_1e21_V_per_m2": 0.23, "asymmetry": 0.81, "Vzz_axis": "along a", "isotope": "25Mg", "quadrupole_coupling_size_MHz": 1.11, "highest_NQR_line_MHz": 0.303}, "Tl": {"Vzz_1e21_V_per_m2": 6.88, "asymmetry": 0.32}, "Po": {"Vzz_1e21_V_per_m2": -13.8, "asymmetry": 1.0}}}, "ground_state": {"method": "r²SCAN+rVV10", "program": "dft", "energy_above_hull_meV_per_atom": 18, "magnetic_order": "none"}, "notes_on_the_results": {"notes": ["Where the asymmetry is near 1, Vzz's sign and axis say little."]}, "run_times": {"this_property": ["r²SCAN+rVV10 single point with electric field gradients (10 atoms, 135 k-points): 52 s on 4 vCPUs (Intel Xeon)."]}}